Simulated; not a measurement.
{"formula": "SrCaSi", "space_group": "P4/nmm", "property": "elastic stiffness", "method": {"name": "r²SCAN, from the stresses under strains of about 1% with the atoms relaxed, at 0 K", "program": "dft", "known_error": "In our tests of r²SCAN on semiconductors and insulators without moments, the bulk modulus was typically 6% from the measured one (167 crystals), and the shear modulus 4%, mostly too high (57)."}, "notes": ["The constants are the independent ones, in Voigt's notation, with x along a and y in the plane of a and b.", "The first three moduli are a polycrystal's, as Hill's means of Reuss's and Voigt's bounds, and they give the sound speeds and the Debye temperature. The hydrostatic bulk modulus is a single crystal's, in the limit of zero pressure. The minimum conductivity is Cahill's estimate of what vibrations alone would carry in the same solid fully disordered, at high temperature, and isn't the crystal's.", "An elastically stable crystal can still have unstable vibrations."], "structure": {"origin_choice": 2, "cell": {"a": 5.224, "c": 7.392}, "sites": [["Sr", "2a", 0.75, 0.25, 0], ["Ca", "2b", 0.75, 0.25, 0.5], ["Si", "2c", 0.25, 0.25, 0.2639]], "relaxed_in": "r²SCAN", "starting_structure": "a calculated one from the Alexandria database"}, "values": {"bulk_modulus_GPa": 34.5, "shear_modulus_GPa": 22.6, "young_modulus_GPa": 55.7, "poisson_ratio": 0.23, "elastically_stable": true, "elastic_constants_GPa": {"C11": 63.4, "C12": 27.5, "C13": 12.6, "C33": 78.4, "C44": 17.4, "C66": 32.6}, "density_g_per_cm3": 2.57, "hydrostatic_bulk_modulus_GPa": 34.5, "bulk_modulus_bounds_GPa": [34.5, 34.5], "shear_modulus_bounds_GPa": [21.6, 23.6], "universal_anisotropy_index": 0.47, "bulk_over_shear_modulus": 1.52, "young_moduli_along_x_y_z_GPa": [50.8, 50.8, 74.9], "linear_compressibilities_along_x_y_z_per_TPa": [9.66, 9.66, 9.65], "longitudinal_sound_speed_km_per_s": 5.02, "transverse_sound_speed_km_per_s": 2.97, "mean_sound_speed_km_per_s": 3.29, "debye_temperature_K": 304, "minimum_lattice_thermal_conductivity_W_per_m_K": 0.59}, "ground_state": {"method": "r²SCAN", "program": "dft", "energy_above_hull_meV_per_atom": 60, "magnetic_order": "none"}, "notes_on_the_results": {"notes": ["The remaining notes are on the crystal's structure and ground state.", "The crystal lies 60 meV per atom above another structure of this formula, a measured one (COD 1528697) in space group Pnma.", "At its size, the gap in r²SCAN is typically 20 to 40% too narrow, by our tests, and can be under half the real one."]}, "run_times": {"this_property": ["r²SCAN relaxation in a fixed cell for the elastic constants, 4 runs (6 atoms, 256 k-points, 3 steps): 7 to 12 s each on 16 vCPUs (Intel Xeon), summing to 38 s."]}}